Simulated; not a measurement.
{"formula": "LaIrF6", "space_group": "Fm-3m", "property": "electric field gradients and quadrupole couplings", "method": {"name": "r²SCAN", "program": "dft", "known_error": "In our tests on 74 crystals, 83 quadrupole couplings of various elements lay typically 10% from the measured ones, and within 25% four times in five, though small ones can be far off."}, "notes": ["The gradients are for atoms at rest. Vzz is the tensor's principal value of largest size.", "Spin–orbit coupling is left out, which can move the gradients at and beside Ir. In our tests it moved some heavy elements' by next to nothing, and Bi's in Bi₂Se₃ by over half.", "The remaining notes are on the crystal's structure and ground state.", "In our tests on compounds of Rh, Ir, Pd, Pt or Au with oxygen or a halogen, the gap in r²SCAN was typically 30 to 50% narrower than HSE06's, which may itself be too wide.", "With spin–orbit coupling a gap in r²SCAN is usually too narrow, so it needn't be nearer the real one than the gap without."], "structure": {"cell": {"a": 8.646}, "sites": [["La", "4a", 0, 0, 0], ["Ir", "4b", 0.5, 0.5, 0.5], ["F", "24e", 0.2685, 0, 0]], "relaxed_in": "r²SCAN", "starting_structure": "a calculated one from the Alexandria database"}, "values": {"sites": {"La": {"Vzz_1e21_V_per_m2": 0.0}, "Ir": {"Vzz_1e21_V_per_m2": 0.0}, "F": {"Vzz_1e21_V_per_m2": 15.1, "asymmetry": 0.0, "Vzz_axis": "along ⟨100⟩ (towards a neighbouring Ir)"}}}, "ground_state": {"method": "r²SCAN", "program": "dft", "energy_above_hull_meV_per_atom": 105, "magnetic_order": "none"}, "notes_on_the_results": {"notes": ["Among the atoms of F, Vzz lies along 3 different directions.", "By Löwdin's projections, F's p orbital along the axis of Vzz holds 1.71 electrons, and the two across it 1.94 each on average. These counts move charge from anions to cations, so they compare only between sites with like neighbours, and to about 0.03 electron. In our tests such counts followed large changes of a gradient, but not always those of about 10%."]}, "run_times": {"this_property": ["r²SCAN single point with electric field gradients (8 atoms, 6×6×6 k-mesh): 6 s on 4 vCPUs (AMD EPYC).", "r²SCAN single point (8 atoms, 6×6×6 k-mesh): 5 s on 4 vCPUs (AMD EPYC).", "Together these used 44 vCPU-seconds."]}}